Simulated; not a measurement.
{"formula": "SrPdIn2", "space_group": "Cmcm", "property": "surface energy and work function", "of": {"face": "(1 0 0)", "termination": "SrPdIn2, with SrPdIn2 at 2.27 Å beneath it as cut"}, "method": {"name": "r²SCAN on a slab", "program": "dft", "known_error": "In our r²SCAN tests, work functions were 0.2 eV too low on average and up to 0.7 (37 faces of 16 crystals), and five elements' mean surface energies within 21% of measurement; compounds' are untested."}, "notes": ["The surface stress is rough: in our test on one face of a metal, it went from 0.8 to 1.9 N/m with the mesh and the thickness.", "The cut breaks 18.3 Sr–In (3.47 to 3.61 Å), 9.2 Pd–In (2.84 Å), 4.6 In–In (3.22 Å) and 4.6 Sr–Pd (3.32 Å) bonds per nm², for the two new faces together.", "The slab is bare and stoichiometric. A learned potential (PET-OMat) chose its cut and starting positions, from which r²SCAN relaxed it. A reconstruction may have been missed, and no other thickness was tried."], "values": {"surface_energy_J_per_m2": 0.93, "work_function_eV": 3.56, "tensile_surface_stress_averaged_over_directions_N_per_m": 0.9, "outer_atoms_move_out_from_slab_middle_A": {"Pd": -0.17, "Sr": -0.06, "In": 0.0}}, "structure": {"cell": {"a": 4.53, "b": 11.004, "c": 7.934}, "sites": [["Sr", "4c", 0, 0.0592, 0.25], ["Pd", "4c", 0, 0.78, 0.25], ["In", "8f", 0, 0.3461, 0.0548]], "relaxed_in": "r²SCAN", "starting_structure": "a calculated one from the Materials Project", "slab": {"atoms": 40, "thickness_A": 11.3, "surface_cell": {"a": 7.93, "b": 11.0, "gamma": 90.0}}}, "ground_state": {"method": "r²SCAN", "program": "dft", "energy_above_hull_meV_per_atom": 0, "magnetic_order": "none"}, "run_times": {"this_property": ["The learned potential PET-OMat, first guess at the structure, which DFT may not use (8 atoms): 8 s on 4 vCPUs (AMD EPYC).", "The learned potential PET-OMat, screening and relaxations of candidate slabs, 3 runs (at most 112 atoms): from 22 s (1 face) to 2.2 min (14 faces) on 16 vCPUs, summing to 3.0 min.", "r²SCAN relaxation in a fixed cell, 5 runs (cell with vacuum): from 19 s (16 atoms, 64 k-points, 4 steps) to 86 s (32 atoms, 32 k-points, 4 steps) on 16 vCPUs (AMD EPYC), summing to 4.2 min.", "r²SCAN single point, 9 runs: from 12 s (8 atoms, 1,008 k-points) to 89 s (32 atoms, 60 k-points, cell with vacuum) on 16 vCPUs (AMD EPYC), summing to 5.9 min.", "Together these used 3.5 vCPU-hours.", "These runs were for 5 cuts of its faces together."]}}